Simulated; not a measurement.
{"formula": "YPS4", "space_group": "I4_1/acd", "property": "core-level shift in X-ray photoemission", "of": {"line": "Y 3d", "reference": "yttrium, in space group 194"}, "method": {"name": "r²SCAN without spin–orbit coupling, with a core electron taken out of one atom in a supercell of 48 atoms, and the valence electrons relaxed (ΔSCF). Our own script subtracts the reference crystal's result", "program": "VASP 6.6.1, with our DFT code and pydefect 0.10.1 for a charged supercell's images", "known_error": "In our tests on 31 lines of mostly covalent crystals with a gap and no oxygen or halogen, it missed the measured shifts by 0.3 eV on average, usually too high, and by about 0.9 in diamond, AlN and ZnS, while in ionic oxides most shifts were about 1 eV too high."}, "notes": ["The hole leaves the supercell charged. The screening part includes a correction of +0.37 eV for its periodic images, with the electrons' permittivity of 5.3 to 5.7 that our DFT code gives in r²SCAN.", "Counted from the valence band's top, as the known error's measurements of such crystals are too, a shift tells as much of that top as of the atom's charge. Counted from the Fermi level, as most spectra are, the line would lie higher by up to that top's real distance from the conduction band. The top is r²SCAN's, whose error differs between kinds of state, so a small shift between two crystals with unlike tops may be the functional's.", "The sites of Y are numbered as the structure lists them, and a value without a site is the mean over its atoms.", "A positive shift is a higher binding energy than the reference's. The initial-state part is from the level's depth in the ground state, and the screening part is positive where the hole is screened less well than in the reference. Satellites, vibrations and surfaces are left out.", "The level's depth is from the crystal's own cell, and the screening part from two runs of the supercell with the same settings, with the hole and without. There the hole's atom is a species of its own, and the others may have softer PAW files.", "The reference was calculated at its measured structure.", "The remaining notes are on the crystal's structure and ground state.", "The gap in r²SCAN is typically 20 to 30% too narrow, by our tests."], "caution": "The crystal's structure or ground state is in some doubt; see the notes after the results.", "values": {"binding_energy_from_the_valence_band_top_eV": 156.82, "binding_energy_shift_eV": 1.02, "initial_state_part_eV": -0.3, "screening_part_eV": 1.32, "binding_energy_from_the_valence_band_top_by_site_eV": {"Y1": 156.77, "Y2": 156.88}, "binding_energy_shift_by_site_eV": {"Y1": 0.97, "Y2": 1.08}, "initial_state_part_by_site_eV": {"Y1": -0.33, "Y2": -0.27}, "screening_part_by_site_eV": {"Y1": 1.3, "Y2": 1.35}, "counted_from": "the valence band's top", "reference_counted_from": "the Fermi level"}, "structure": {"origin_choice": 2, "cell": {"a": 10.74, "c": 19.095}, "sites": [["Y", "8a", 0, 0.25, 0.375], ["Y", "8b", 0, 0.25, 0.125], ["P", "16e", 0.0377, 0, 0.25], ["S", "32g", 0.0661, 0.0043, 0.8391], ["S", "32g", 0.0882, 0.1133, 0.0034]], "relaxed_in": "r²SCAN", "starting_structure": "a measured one from the Crystallography Open Database"}, "ground_state": {"method": "r²SCAN", "program": "our DFT code", "energy_above_hull_meV_per_atom": 0, "magnetic_order": "none"}, "notes_on_the_results": {"notes": ["The remaining notes are on the crystal's structure and ground state.", "Only estimates put some other structures of this formula higher, so one may still be lower. They rest on stored DFT results in our DFT code's r²SCAN+rVV10, shifted by a fit to the scale of our DFT code's r²SCAN. Only the shift depends on structures that a learned potential relaxed."]}, "run_times": {"this_property": ["Our DFT code, r²SCAN DFPT permittivity and Born charges with their ground state (48 atoms, 16 k-points, further k-points of its own for the field's response): 44 s on 16 vCPUs (AMD EPYC).", "pydefect, image-charge correction: 1 s on 4 vCPUs (Intel Xeon).", "Its runs, timed or not, include those on its reference."]}}